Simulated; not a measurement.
{"material": "amorphous SiO₂/largely crystalline HfO₂ with an oxide layer of 75% V and 25% Tc", "family": "dipole layers between amorphous silica and largely crystalline hafnia", "design": {"dopant": "Tc", "codopant": "V", "share": 75}, "added_cations_1e14_per_cm2": {"Tc": 1.81, "V": 5.44}, "method": "Learned potentials made this structure. NEP89 quenched the two films, and PET-MAD relaxed them, and then, with every mass set to 25 u, melted the middle of the stack at 5000 K, held it at 3200 K for 4.5 ps, cooled it to 1400 K in 9 ps and then to 100 K, and relaxed it. r²SCAN at 500 eV (PAW, Γ point, dipole correction) then relaxed it for up to 12 steps, towards 0.12 eV/Å. Atoms tagged 0 stayed where the potentials put them, and those tagged 2 moved as one body. The undoped stacks' and crystalline oxides' values were calculated beforehand in the DFT code, with the same PAW files. A threshold shift is the vacuum step of a blank, which is the same stack with a layer of HfO₂, less this stack's. In trials with Tc alone, no chain of bonds joined the silica to the hafnia in 8 of 11 cells. The shift of such a cell is that of two separate faces with the oxide between them, and not of a bonded gate stack.", "check_against_measurements": "This method missed its check: for six elements, differences between mean shifts were 0.32 V off, where 0.25 was allowed and predicting no change gives 0.44. That supports a large change's direction, and not its size. The other quantities are unchecked. No measured shift was compared for Tc. No measured shift was compared for V.", "limits": "There is no silicon channel, gate metal or fixed charge, and the layer was put at the interface by hand. The potentials have no explicit long-range electrostatics. PET-MAD's energies favour large dipoles more than r²SCAN's do, so it probably exaggerates differences between layers. The slab's free faces can set its gap. The melt's height is fixed by an assumed volume for each oxide, which the added thickness mostly repeats.", "note": "This is one small glass. Its step scatters from glass to glass by 0.6 to 1.2 V, depending on the layer, so only the mean of many is a prediction. A state's shares are as the DFT code divides it among the atoms, and another division would give other shares.", "zero_of_the_shifts": "The blank only adds HfO₂ to HfO₂, which should shift nothing, yet its vacuum step lies 0.26 ± 0.05 V from that of the stack with no layer, for an unknown cause. So the zero of these shifts is unsure by about that much, and those from the blank were mostly more negative than the measured ones. This layer's mean shift is negative from the blank and positive from the stack with no layer, so the calculation doesn't show which way it moves a threshold.", "r2SCAN": {"vacuum_step_hafnia_less_silica_eV": 0.145, "slab_gap_eV": 0.283, "highest_filled_state_shares": {"Si": 0.0, "O": 0.95, "Hf": 0.05, "Tc": 0.0, "V": 0.0}, "lowest_empty_state_shares": {"Si": 0.02, "O": 0.5, "Hf": 0.01, "Tc": 0.48, "V": 0.0}, "threshold_shift_V": -2.287, "largest_force_left_eV_per_angstrom": 0.078, "dopants": {"Tc": {"effective_coordination_number": 4.2, "oxygen_bond_angstrom": 1.742, "share_of_its_oxygens_on_Si": 0.33, "share_of_its_oxygens_on_Hf": 0.44}, "V": {"effective_coordination_number": 3.87, "oxygen_bond_angstrom": 1.712, "share_of_its_oxygens_on_Si": 0.14, "share_of_its_oxygens_on_Hf": 0.77}}, "Si_O_Si_bridges": 43, "oxygens_on_one_Si": 10, "O_O_bonds": 0}, "structure_from_the_learned_potentials": {"cell_angstrom": [10.5, 10.5, 31.0], "elements": "Si Si O O O Si O Si Si O O Si O O Si O O O O O O Si O O Si Si Si Si O O O Si O O O O Si O Si O O O O O Si O O O Si O O Si O Si O O Si O O O Si O Si O O O O O Si O Si O Hf O Hf O O O O O O O O O Hf Hf Hf Hf O O O O O O O Hf Hf Hf O O O O O Hf Hf O O O O Hf O Hf O O O Hf O Hf Hf O Hf O O Hf O O O O Hf Hf Hf O Hf O O O O O Hf O Hf O O O O O O Tc V O Tc O O V O V O O O O O O V O V O V O O O O O O O", "tags": "110100111011100001001011010000100110001000000011011111000101111100111011111111111121212121222112112221222221222212122122121212212121112121111222111111111111111111111111111111", "positions_angstrom": [[10.142, 6.366, 11.721], [5.736, 7.525, 9.741], [6.332, 1.3, 5.406], [1.238, 2.945, 13.625], [5.314, 8.679, 8.613], [4.929, 1.329, 6.26], [3.698, 3.44, 13.396], [8.084, 3.023, 10.55], [2.574, 10.465, 11.305], [9.841, 3.925, 7.133], [6.523, 2.471, 10.769], [9.908, 0.548, 11.615], [2.037, 3.208, 11.249], [1.359, 10.039, 5.653], [8.41, 9.022, 7.6], [3.289, 8.158, 5.833], [5.456, 6.79, 6.629], [7.909, 4.065, 11.829], [3.045, 9.826, 7.846], [9.927, 9.384, 7.171], [4.434, 6.64, 10.199], [8.284, 3.799, 7.595], [2.0, 5.29, 9.824], [1.534, 7.536, 14.108], [10.483, 0.13, 6.298], [0.146, 6.833, 14.67], [7.74, 1.018, 6.18], [6.879, 6.454, 7.324], [4.402, 2.863, 6.34], [0.426, 1.409, 7.168], [0.938, 0.221, 11.02], [3.821, 6.833, 6.612], [3.861, 0.31, 5.569], [4.159, 0.149, 17.608], [7.804, 0.914, 14.712], [8.003, 7.577, 6.995], [0.567, 2.962, 7.559], [3.082, 6.84, 8.09], [1.064, 4.06, 10.301], [7.867, 2.301, 7.167], [8.279, 9.181, 9.192], [9.19, 0.723, 5.427], [6.716, 6.516, 8.943], [3.444, 5.372, 5.985], [4.472, 10.071, 8.619], [1.948, 3.514, 6.985], [10.027, 0.854, 13.208], [3.74, 10.428, 10.123], [2.856, 9.693, 6.215], [9.76, 6.524, 13.305], [9.187, 1.82, 10.822], [3.405, 5.788, 9.242], [6.629, 8.211, 10.929], [9.389, 1.015, 14.709], [8.104, 3.951, 9.186], [0.556, 2.949, 9.177], [3.469, 4.04, 6.935], [2.721, 9.066, 12.143], [7.447, 10.14, 6.962], [2.156, 10.064, 15.765], [6.363, 3.504, 12.063], [2.965, 1.116, 12.399], [2.165, 7.648, 12.629], [10.379, 4.846, 11.122], [3.98, 4.497, 8.44], [5.157, 0.792, 7.793], [1.086, 7.128, 11.561], [8.935, 9.73, 11.556], [2.527, 2.638, 12.656], [7.414, 4.981, 6.899], [8.234, 8.562, 10.678], [9.05, 7.171, 10.847], [7.5, 1.482, 21.351], [2.015, 0.218, 21.487], [9.263, 8.819, 20.378], [4.615, 2.89, 16.449], [0.348, 7.775, 19.78], [2.653, 6.311, 20.096], [6.603, 1.24, 17.159], [1.713, 3.062, 16.292], [4.728, 0.549, 14.917], [1.514, 5.19, 17.884], [2.357, 9.509, 25.585], [5.846, 2.638, 21.88], [2.354, 2.824, 24.06], [5.014, 2.027, 18.346], [5.854, 8.073, 24.066], [0.365, 9.286, 17.092], [4.105, 6.67, 23.58], [4.404, 8.448, 15.829], [9.356, 9.505, 25.59], [7.604, 9.192, 23.773], [2.354, 1.448, 25.532], [0.357, 4.894, 20.853], [5.911, 7.857, 21.967], [4.107, 0.159, 25.157], [3.251, 4.258, 17.076], [7.632, 0.318, 18.58], [2.355, 6.699, 25.535], [0.605, 9.192, 23.77], [0.608, 6.671, 23.579], [10.144, 7.776, 15.853], [0.605, 3.942, 23.767], [5.855, 2.825, 24.06], [7.606, 0.158, 25.158], [2.353, 4.257, 25.586], [7.603, 6.672, 23.579], [5.144, 5.336, 21.373], [4.104, 1.421, 23.576], [7.605, 5.408, 25.159], [0.607, 1.42, 23.574], [9.355, 2.824, 24.06], [6.414, 3.693, 18.486], [5.856, 4.253, 25.589], [5.274, 7.095, 19.412], [4.105, 5.408, 25.161], [7.606, 1.42, 23.575], [7.073, 6.157, 21.57], [0.606, 5.408, 25.158], [9.356, 6.695, 25.533], [9.562, 3.651, 20.103], [4.105, 3.943, 23.772], [7.813, 7.287, 19.903], [9.355, 8.074, 24.064], [2.347, 7.827, 22.041], [4.108, 9.195, 23.768], [9.355, 1.444, 25.528], [0.629, 2.125, 20.208], [2.356, 8.075, 24.063], [4.114, 7.276, 21.257], [0.606, 0.159, 25.156], [9.057, 4.286, 18.17], [4.136, 3.448, 21.072], [6.649, 9.013, 18.024], [5.854, 9.502, 25.594], [3.686, 1.461, 19.902], [9.356, 4.255, 25.587], [2.502, 3.041, 21.961], [6.3, 2.091, 15.281], [3.863, 3.682, 18.952], [0.78, 6.689, 21.38], [5.856, 1.443, 25.527], [7.606, 3.943, 23.77], [5.852, 6.694, 25.535], [3.79, 6.138, 17.556], [0.403, 5.266, 15.17], [5.72, 5.744, 14.292], [4.308, 5.245, 13.577], [2.343, 6.571, 18.346], [3.722, 9.099, 20.15], [3.857, 10.018, 16.011], [8.543, 1.866, 19.567], [6.18, 2.803, 13.472], [0.578, 1.242, 21.605], [3.461, 6.6, 12.731], [0.631, 3.541, 15.121], [6.168, 1.228, 19.719], [5.224, 4.676, 11.963], [7.643, 10.071, 20.613], [7.323, 3.742, 15.976], [9.714, 2.599, 15.203], [3.33, 5.153, 15.058], [2.77, 10.462, 19.917], [1.852, 7.944, 17.48], [7.498, 4.467, 17.504], [7.045, 6.206, 17.388], [6.642, 7.434, 18.58], [10.091, 0.118, 15.831], [8.004, 4.617, 20.87], [9.4, 7.588, 21.962], [9.302, 2.497, 21.945], [9.33, 9.607, 18.396], [10.01, 10.455, 21.384], [1.621, 10.294, 18.674]]}, "structure_after_r2SCAN": {"cell_angstrom": [10.5, 10.5, 31.0], "elements": "Si Si O O O Si O Si Si O O Si O O Si O O O O O O Si O O Si Si Si Si O O O Si O O O O Si O Si O O O O O Si O O O Si O O Si O Si O O Si O O O Si O Si O O O O O Si O Si O Hf O Hf O O O O O O O O O Hf Hf Hf Hf O O O O O O O Hf Hf Hf O O O O O Hf Hf O O O O Hf O Hf O O O Hf O Hf Hf O Hf O O Hf O O O O Hf Hf Hf O Hf O O O O O Hf O Hf O O O O O O Tc V O Tc O O V O V O O O O O O V O V O V O O O O O O O", "tags": "110100111011100001001011010000100110001000000011011111000101111100111011111111111121212121222112112221222221222212122122121212212121112121111222111111111111111111111111111111", "positions_angstrom": [[10.154, 6.32, 11.682], [5.743, 7.528, 9.742], [6.332, 1.3, 5.406], [1.293, 2.934, 13.557], [5.314, 8.679, 8.613], [4.929, 1.329, 6.26], [3.799, 3.368, 13.186], [8.134, 2.956, 10.516], [2.586, 10.385, 11.293], [9.841, 3.925, 7.133], [6.565, 2.436, 10.724], [9.961, 0.473, 11.556], [2.072, 3.124, 11.172], [1.359, 10.039, 5.653], [8.41, 9.022, 7.6], [3.289, 8.158, 5.833], [5.456, 6.79, 6.629], [8.014, 3.929, 11.849], [3.045, 9.826, 7.846], [9.927, 9.384, 7.171], [4.449, 6.63, 10.196], [8.284, 3.799, 7.595], [2.029, 5.276, 9.839], [1.559, 7.377, 14.075], [10.483, 0.13, 6.298], [0.157, 6.684, 14.624], [7.74, 1.018, 6.18], [6.879, 6.454, 7.324], [4.402, 2.863, 6.34], [0.426, 1.409, 7.168], [0.972, 0.123, 10.933], [3.821, 6.833, 6.612], [3.861, 0.31, 5.569], [4.239, -0.236, 17.438], [7.904, 0.686, 14.558], [8.003, 7.577, 6.995], [0.567, 2.962, 7.559], [3.082, 6.84, 8.09], [1.097, 4.034, 10.291], [7.867, 2.301, 7.167], [8.279, 9.181, 9.192], [9.19, 0.723, 5.427], [6.716, 6.516, 8.943], [3.444, 5.372, 5.985], [4.472, 10.071, 8.619], [1.948, 3.514, 6.985], [10.16, 0.762, 13.137], [3.764, 10.389, 10.124], [2.856, 9.693, 6.215], [9.771, 6.42, 13.257], [9.222, 1.732, 10.752], [3.416, 5.789, 9.241], [6.646, 8.196, 10.927], [9.484, 0.84, 14.63], [8.104, 3.951, 9.186], [0.556, 2.949, 9.177], [3.469, 4.04, 6.935], [2.747, 8.984, 12.135], [7.447, 10.14, 6.962], [2.251, 9.798, 15.562], [6.456, 3.408, 12.068], [2.938, 1.03, 12.398], [2.182, 7.562, 12.607], [10.404, 4.804, 11.094], [3.98, 4.497, 8.44], [5.157, 0.792, 7.793], [1.093, 7.09, 11.528], [8.972, 9.668, 11.547], [2.555, 2.575, 12.592], [7.414, 4.981, 6.899], [8.248, 8.525, 10.667], [9.06, 7.126, 10.807], [7.556, 1.049, 21.202], [2.089, -0.2, 21.353], [9.334, 8.37, 20.208], [4.652, 2.563, 16.327], [0.452, 7.364, 19.625], [2.737, 5.935, 19.916], [6.652, 0.876, 17.011], [1.733, 2.829, 16.202], [4.835, 0.209, 14.748], [1.559, 4.905, 17.757], [2.42, 9.032, 25.434], [5.916, 2.199, 21.731], [2.418, 2.348, 23.908], [5.088, 1.649, 18.23], [5.917, 7.597, 23.914], [0.465, 9.076, 17.0], [4.168, 6.194, 23.428], [4.442, 8.104, 15.614], [9.42, 9.028, 25.439], [7.668, 8.716, 23.621], [2.417, 0.972, 25.381], [0.485, 4.462, 20.639], [5.996, 7.427, 21.799], [4.17, -0.317, 25.006], [3.319, 3.932, 17.043], [7.713, -0.067, 18.426], [2.418, 6.223, 25.384], [0.668, 8.716, 23.618], [0.671, 6.195, 23.427], [10.119, 7.628, 15.773], [0.668, 3.466, 23.616], [5.918, 2.349, 23.908], [7.669, -0.318, 25.007], [2.416, 3.781, 25.435], [7.667, 6.196, 23.428], [5.228, 4.929, 21.207], [4.167, 0.945, 23.424], [7.669, 4.932, 25.007], [0.671, 0.944, 23.423], [9.419, 2.348, 23.908], [6.476, 3.308, 18.385], [5.92, 3.777, 25.437], [5.311, 6.74, 19.247], [4.168, 4.932, 25.009], [7.67, 0.944, 23.424], [7.179, 5.746, 21.422], [0.669, 4.932, 25.006], [9.419, 6.219, 25.381], [9.649, 3.228, 19.958], [4.169, 3.466, 23.62], [7.86, 6.878, 19.715], [9.419, 7.598, 23.912], [2.416, 7.374, 21.885], [4.172, 8.718, 23.617], [9.418, 0.968, 25.377], [0.682, 1.669, 20.047], [2.42, 7.599, 23.911], [4.198, 6.855, 21.118], [0.669, -0.317, 25.004], [9.136, 3.894, 18.03], [4.202, 3.03, 20.992], [6.719, 8.634, 17.839], [5.918, 9.026, 25.442], [3.774, 1.08, 19.78], [9.419, 3.779, 25.435], [2.548, 2.596, 21.812], [6.35, 1.779, 15.182], [3.907, 3.306, 18.843], [0.849, 6.251, 21.231], [5.92, 0.966, 25.376], [7.669, 3.466, 23.618], [5.916, 6.218, 25.383], [3.834, 5.819, 17.405], [0.428, 5.132, 15.138], [5.716, 5.675, 14.338], [4.356, 5.176, 13.534], [2.379, 6.292, 18.206], [3.764, 8.705, 19.994], [3.939, 9.685, 15.83], [8.595, 1.475, 19.404], [6.214, 2.638, 13.419], [0.61, 0.806, 21.457], [3.497, 6.516, 12.683], [0.652, 3.404, 15.082], [6.231, 0.79, 19.562], [5.412, 4.68, 12.007], [7.737, 9.659, 20.436], [7.386, 3.391, 15.872], [9.764, 2.432, 15.118], [3.354, 4.947, 14.94], [2.846, 10.088, 19.802], [1.908, 7.65, 17.282], [7.564, 4.094, 17.404], [7.09, 5.81, 17.241], [6.683, 7.062, 18.413], [10.197, -0.04, 15.755], [8.113, 4.197, 20.741], [9.435, 7.101, 21.776], [9.39, 2.033, 21.784], [9.418, 9.243, 18.271], [10.103, 9.98, 21.235], [1.705, 9.973, 18.52]]}, "run_times": ["melt and quench of 2 cells with the learned potential PET-MAD, 64 runs (174 atoms): 2,580 to 5,944 s each on 4 vCPUs (AMD EPYC, Intel Xeon).", "r²SCAN relaxation, 127 runs (174 atoms): 127 to 1,290 s each on 16 vCPUs (AMD EPYC, Intel Xeon).", "HSE06 single point, 4 runs (174 atoms): 1,443 to 2,003 s each on 16 vCPUs (Intel Xeon)."]}